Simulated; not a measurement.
{"formula": "WMoSe4", "space_group": "P-6m2", "property": "surface energy and band edges", "of": {"face": "(0 0 0 1)", "terminations": ["Se, with Mo at 1.66 Å beneath it as cut", "Se, with W at 1.66 Å beneath it as cut"]}, "method": {"name": "r²SCAN+rVV10 on a slab, with HSE06 for the band edges that are marked so", "program": "dft", "known_error": "In our tests on ten faces, ionisation energies were on average 0.4 eV off in HSE06 and 0.8 in r²SCAN, and up to 1.1 and 1.7 too low (MgO), and seven faces' affinities 0.3 and 0.4 eV off on average, and up to 0.9 and 1.2; the surface energy is untested."}, "notes": ["Layers, chains or molecules can stay where the learned potential left them, with forces under the limit, so the outer atoms' moves are unsure.", "The cut breaks no bond between nearest neighbours.", "The slab's two sides differ, so its energy and stress are their means, and any pair of numbers is in the order of the terminations.", "The slab is bare and stoichiometric. A learned potential (PET-OMat) chose its cut and starting positions, from which r²SCAN+rVV10 relaxed it, with its middle held. A reconstruction may have been missed.", "The values leave out spin–orbit coupling."], "caution": "The crystal's structure or ground state is in some doubt; see the notes after the results.", "values": {"mean_surface_energy_J_per_m2": 0.19, "cleavage_energy_meV_per_A2": 24.1, "ionisation_energy_eV": [5.08, 5.1], "electron_affinity_eV": [4.05, 4.06], "ionisation_energy_hse06_eV": [5.24, 5.25], "electron_affinity_hse06_eV": [3.82, 3.84], "mean_tensile_surface_stress_averaged_over_directions_N_per_m": 0.1, "outer_atoms_move_out_from_slab_middle_A": [{"Se": 0.0}, {"Se": 0.0}]}, "structure": {"cell": {"a": 3.305, "c": 13.125}, "sites": [["W", "1a", 0, 0, 0], ["Mo", "1d", "1/3", "2/3", 0.5], ["Se", "2h", "1/3", "2/3", 0.1267], ["Se", "2i", "2/3", "1/3", 0.3737]], "relaxed_in": "r²SCAN+rVV10", "starting_structure": "a calculated one from the Open Quantum Materials Database", "slab": {"atoms": 12, "thickness_A": 26.2, "surface_cell": {"a": 3.31, "b": 3.31, "gamma": 60.0}}}, "ground_state": {"method": "r²SCAN+rVV10", "program": "dft", "energy_above_hull_meV_per_atom": 3, "magnetic_order": "none"}, "notes_on_the_results": {"notes": ["The remaining notes are on the crystal's structure and ground state.", "The crystal's relaxation began in space group Amm2 with 6 atoms in the primitive cell, and ended within 0.03 Å of the higher symmetry of space group P-6m2.", "At its size, the gap in r²SCAN+rVV10 is typically 20 to 40% too narrow, by our tests, and can be under half the real one."]}, "run_times": {"this_property": ["The learned potential PET-OMat, first guess at the structure, which DFT may not use (6 atoms): 9 s on 4 vCPUs (AMD EPYC).", "The learned potential PET-OMat, screening and relaxations of candidate slabs (at most 128 atoms, 14 faces): 2.8 min on 16 vCPUs (Intel Xeon).", "r²SCAN+rVV10 single point, 5 runs: from 5 s (6 atoms, 16 k-points, cell with vacuum) to 19 s (12 atoms, 49 k-points, cell with vacuum) on 4 vCPUs (AMD EPYC), summing to 58 s.", "r²SCAN+rVV10 relaxation in a fixed cell (6 atoms, 25 k-points, cell with vacuum, 4 steps): 9 s on 4 vCPUs (AMD EPYC).", "r²SCAN+rVV10 relaxation in a fixed cell (12 atoms, 25 k-points, cell with vacuum, 2 steps): 6 s on 16 vCPUs (AMD EPYC).", "r²SCAN+rVV10 single point with band energies (12 atoms, 49 k-points, bands at 43 k-points, cell with vacuum): 12 s on 16 vCPUs (Intel Xeon).", "r²SCAN+rVV10 single point with band energies, 2 runs (6 atoms, bands at 1 k-point): 8 s (128 k-points) and 8 s (60 k-points) on 4 vCPUs (AMD EPYC).", "HSE06 single point with band energies (6 atoms, 128 k-points, bands at 4 k-points): 35 s on 16 vCPUs (AMD EPYC).", "HSE06 single point (6 atoms, 16 k-points, cell with vacuum): 18 s on 16 vCPUs (AMD EPYC).", "Together these used 70 vCPU-minutes."]}}